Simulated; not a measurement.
{"formula": "ZnGeN2", "space_group": "Pna2_1", "property": "Seebeck coefficient against doping and temperature", "of": {"carriers": "holes"}, "method": {"name": "Boltzmann equation at a constant relaxation time, on HSE06's bands with spin–orbit coupling, as our own script fitted them to its levels and r²SCAN's", "program": "The DFT code and BoltzTraP2 26.3.1", "known_error": "In our only tests with gaps over 1 eV in r²SCAN, on three oxides and TiCoSb, whose gaps reach 2.2 eV, it fell short of all 14 measured coefficients, typically by a third."}, "notes": ["BoltzTraP2 interpolated the bands from 119 k-points that symmetry leaves distinct, and misses further points near the edges by about 1 meV.", "Each mass is that of one parabolic band with as many holes and the same conductivity or Seebeck coefficient.", "The values without an axis are for grains of all orientations side by side.", "While one sign of carrier conducts, the coefficient depends on how the relaxation time changes with energy, and not on its length. The second set of values has scattering in proportion to the density of states, which in doped crystals missed measurements by more, nearly always falling short, and sometimes had the wrong sign.", "Doping only moves the Fermi level in the static crystal's bands, which is crude at 10²¹ per cm³. Phonon drag and polarons are left out, and whether the crystal can be so doped or so heated isn't calculated.", "The remaining notes are on the crystal's structure and ground state.", "The gap in r²SCAN is typically 20 to 30% too narrow, by our tests."], "caution": "Some of these results are doubtful; see the notes after them.", "structure": {"cell": {"a": 5.447, "b": 6.425, "c": 5.187}, "sites": [["Zn", "4a", 0.0837, 0.1245, 0], ["Ge", "4a", 0.0766, 0.6254, 0.0009], ["N", "4a", 0.0661, 0.61, 0.3596], ["N", "4a", 0.0979, 0.1403, 0.393]], "relaxed_in": "r²SCAN", "starting_structure": "a measured one from the Crystallography Open Database"}, "values": {"net_doping_per_cm3": [1e+18, 1e+19, 1e+20, 1e+21], "seebeck_coefficient_microvolt_per_K": {"300 K": [562, 367, 197, 83], "600 K": [698, 500, 308, 143], "900 K": [762, 564, 368, 184]}, "seebeck_coefficient_with_scattering_by_density_of_states_microvolt_per_K": {"300 K": [467, 272, 107, 47], "600 K": [597, 400, 214, 83], "900 K": [671, 474, 280, 116]}, "seebeck_coefficient_by_axis_microvolt_per_K": {"a": {"300 K": [529, 334, 166, 72], "600 K": [666, 469, 280, 128], "900 K": [740, 542, 347, 172]}, "b": {"300 K": [602, 406, 223, 85], "600 K": [714, 516, 321, 144], "900 K": [766, 568, 371, 182]}, "c": {"300 K": [607, 411, 232, 94], "600 K": [731, 533, 338, 160], "900 K": [786, 587, 390, 200]}}, "conductivity_over_relaxation_time_1e18_per_ohm_m_s": {"300 K": [0.022, 0.22, 2.0, 18], "600 K": [0.019, 0.19, 1.8, 17], "900 K": [0.017, 0.17, 1.7, 16]}, "conductivity_over_relaxation_time_by_axis_1e18_per_ohm_m_s": {"a": {"300 K": [0.038, 0.37, 3.0, 19], "600 K": [0.024, 0.24, 2.3, 18], "900 K": [0.019, 0.19, 1.9, 16]}, "b": {"300 K": [0.016, 0.16, 1.7, 17], "600 K": [0.017, 0.17, 1.7, 17], "900 K": [0.016, 0.16, 1.6, 15]}, "c": {"300 K": [0.013, 0.13, 1.3, 16], "600 K": [0.015, 0.15, 1.5, 16], "900 K": [0.015, 0.15, 1.5, 16]}}, "fermi_level_below_the_valence_band_top_eV": {"300 K": [-0.1, -0.04, 0.03, 0.16], "600 K": [-0.27, -0.15, -0.03, 0.14], "900 K": [-0.47, -0.29, -0.11, 0.1]}, "conductivity_mass_in_electron_masses": {"300 K": [1.3, 1.3, 1.4, 1.6], "600 K": [1.5, 1.5, 1.5, 1.7], "900 K": [1.7, 1.7, 1.7, 1.8]}, "seebeck_mass_in_electron_masses": {"300 K": [1.7, 1.7, 2.0, 2.9], "600 K": [2.4, 2.4, 2.5, 2.9], "900 K": [2.7, 2.7, 2.7, 2.8]}, "highest_power_factor_over_relaxation_time_1e10_W_per_m_K2_s": {"300 K": 12, "600 K": 35, "900 K": 53}, "doping_at_that_power_factor_per_cm3": {"300 K": 8e+20, "600 K": 1e+21, "900 K": 1e+21}, "seebeck_coefficient_at_that_power_factor_microvolt_per_K": {"300 K": 93, "600 K": 143, "900 K": 184}, "with_a_coefficient_of_at_least_100_microvolt_per_K": {"highest_power_factor_over_relaxation_time_1e10_W_per_m_K2_s": {"300 K": 12}, "doping_at_that_power_factor_per_cm3": {"300 K": 7e+20}, "seebeck_coefficient_at_that_power_factor_microvolt_per_K": {"300 K": 100}}, "gap_of_these_bands_eV": 3.25}, "ground_state": {"method": "r²SCAN", "program": "dft", "energy_above_hull_meV_per_atom": 0, "magnetic_order": "none"}, "notes_on_the_results": {"notes": ["The bands are r²SCAN's, corrected by a fit to HSE06's own levels at 40 k-points. Near the edges the fit misses a point that is left out of it by about 3 meV, on average.", "The bands have a gap of 3.25 eV, against a gap of 2.30 eV in r²SCAN with spin–orbit coupling.", "Within 0.3 eV of their top, the valence bands have maxima at Γ (one valley), at Γ (one valley, 0.06 eV lower) and at Γ (one valley, 0.09 eV lower).", "The highest power factor is sought among the dopings of 10¹⁷ to 10²¹ per cm³ that give the coefficient the carriers' own sign, and leave the Fermi level within 0.5 eV of the gap. At 600 and 900 K it is still rising at one of those limits. At 300 K its coefficient is under 100 μV/K in size, so the carriers' own conduction of heat would leave a poor thermoelectric."]}, "run_times": {"this_property": ["r²SCAN+SOC single point with band energies, 5 runs (16 atoms, 54 k-points): from 19 s (bands at 10 k-points) to 1.9 min (bands at 54 k-points) on 16 vCPUs (AMD EPYC), summing to 5.0 min.", "Gaussian-process model of a hybrid's correction to the bands, 3 runs: 1 to 2 s each on 4 vCPUs (Intel Xeon), summing to 4 s.", "HSE06+SOC single point with band energies, 2 runs (16 atoms, 24 k-points, light settings): 14 min (bands at 12 k-points) and 21 min (bands at 18 k-points) on 16 vCPUs (AMD EPYC).", "BoltzTraP2, band interpolation and Boltzmann transport (16 atoms, 14 bands, 119 irreducible k-points): 12 s on 4 vCPUs (Intel Xeon).", "BoltzTraP2, band interpolation and search for valleys (16 atoms, 14 bands, 119 irreducible k-points): 9 s on 4 vCPUs (Intel Xeon).", "Together these used 11 vCPU-hours."]}}